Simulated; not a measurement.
{"formula": "Ra2CdNpO6", "space_group": "Fm-3m", "property": "band gap", "method": {"name": "HSE06, without phonons or spin–orbit coupling", "program": "dft", "known_error": "We have no test on such magnets, and in our tests on four magnetic dioxides of actinides HSE06 missed the measured gap by 0.3 eV on average."}, "notes": ["Whether the gap is direct is judged in the zone of the magnetic cell, which is twice as large as the crystal's primitive cell and folds its bands.", "Spin–orbit coupling, which is left out, splits a partly filled f shell, and may change this gap markedly.", "The remaining notes are on the crystal's structure and ground state.", "Nearly all the compounds of Ra from which the hull is built are copies of like elements' compounds, so a missing competing phase is likelier than usual.", "A partly filled 5f shell has several states in r²SCAN, and a calculation can end in one that is up to 0.1 eV per atom above the lowest, with another gap and another ranking of the magnetic orders.", "The ground state's moments on neptunium are the spins alone, without the orbital moments that spin–orbit coupling brings. The real moments on neptunium, and their order, may be quite different, or they may vanish.", "r²SCAN puts the filled 5f levels of neptunium too high and the empty ones too low, so the real gap may be much wider than r²SCAN's, as it was by 1.5 to 2 eV in our tests of three dioxides.", "r²SCAN can choose the wrong magnetic order, or give one to a crystal that really has none."], "structure": {"cell": {"a": 8.695}, "sites": [["Ra", "8c", 0.25, 0.25, 0.25], ["Cd", "4a", 0, 0, 0], ["Np", "4b", 0.5, 0.5, 0.5], ["O", "24e", 0.2627, 0, 0]], "relaxed_in": "r²SCAN", "starting_structure": "a guess, made by putting other elements into another crystal's structure, with its cell estimated from like compounds, by learned potentials and a fit to DFT's volumes"}, "values": {"band_gap_eV": 3.68, "gap_type": "direct", "least_direct_gap_eV": 3.68, "band_gap_with_spin_orbit_eV": null}, "ground_state": {"method": "r²SCAN", "program": "dft", "energy_above_hull_meV_per_atom": 0, "band_gap_eV": 2.34, "band_gap_with_spin_orbit_eV": 1.94, "magnetic_order": "antiferromagnetic"}, "notes_on_the_results": {"notes": ["HSE06 with spin–orbit coupling isn't set up here for magnets. The change that the coupling makes in r²SCAN would leave a gap of 3.28 eV, but what it does to this partly filled shell there needn't hold in HSE06."]}, "run_times": {"this_property": ["HSE06 single point with band energies, 2 runs (20 atoms, 18 k-points, bands at 4 k-points, spin-polarised): 5.1 to 5.4 min each on 32 vCPUs (Intel Xeon).", "PBEsol+U single point, 2 runs (20 atoms, 8 k-points, spin-polarised): 16 s each on 4 vCPUs (Intel Xeon).", "PBEsol+U search for the lowest filling of the orbitals (20 atoms, 8 k-points, spin-polarised, light settings): 17 s on 4 vCPUs (Intel Xeon).", "Together these used 5.7 vCPU-hours."]}}